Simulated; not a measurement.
{"formula": "ZrFe6Ge6", "space_group": "P6/mmm", "property": "phonon-limited electrical resistivity", "method": {"name": "Harmonic phonons and their coupling to each spin's electrons by linear response in PBEsol, without spin–orbit coupling, and then the Boltzmann equation with the spins held in the ground state's order, whose result our own script scales to the converged plasma energies", "program": "dft", "known_error": "It leaves out magnons and disorder of the spins, and in our tests it gave 0.24 to 0.79 times the measured resistivities of seven magnets that are ordered at 300 K, and Fe's current a polarisation of 21%, against 77% measured in a film (arXiv:2412.20531)."}, "notes": ["The mesh of phonons stands for a supercell 15 Å wide.", "Magnons and disorder of the spins are left out. They add to the resistivity and mix the two spins' currents, the more so the nearer the ordering temperature is, which isn't calculated here.", "A magnet's phonons are interpolated plainly, with no correction from the mesh for the Fermi surface, which can put λ a fifth or more off.", "These numbers are for spins that are held in order, which can itself make directions differ. If the real crystal orders only below 300 K, or not at all, then at 300 K its current isn't polarised, and any disordered moments may scatter more than the phonons do.", "It's in PBEsol since the DFT code's linear response in r²SCAN doesn't take magnets.", "The remaining notes are on the crystal's structure and ground state.", "r²SCAN can give a metal moments that are too large, or that the real one lacks, and can choose the wrong order."], "caution": "Some of these results are doubtful; see the notes after them.", "structure": {"cell": {"a": 5.071, "c": 8.113}, "sites": [["Zr", "1a", 0, 0, 0], ["Fe", "6i", 0.5, 0, 0.2504], ["Ge", "2c", "1/3", "2/3", 0], ["Ge", "2d", "1/3", "2/3", 0.5], ["Ge", "2e", 0, 0, 0.339]], "relaxed_in": "r²SCAN", "starting_structure": "a calculated one from the Materials Project"}, "values": {"resistivity_300K_microohm_cm": 130, "resistivity_by_axis_300K_microohm_cm": {"a": 150, "c": 120}, "current_weighted_mean_free_path_300K_nm": 2.1, "size_of_the_currents_spin_polarisation_percent": 0, "carriers_by_spin": {"each": {"plasma_energy_eV": 1.5, "states_at_fermi_level_per_eV_per_atom": 0.31, "electron_phonon_coupling_lambda": 0.54, "transport_electron_phonon_coupling": 0.56}}}, "ground_state": {"method": "r²SCAN", "program": "dft", "energy_above_hull_meV_per_atom": 0, "magnetic_order": "antiferromagnetic"}, "notes_on_the_results": {"notes": ["The ground state is a semimetal, whose bands overlap by under 0.5 eV, so the values depend strongly on where the functional puts the bands' edges. Two such crystals that we compared with measurements got only about a third of their measured resistivities.", "The values aren't for the structure given, but for the one to which it relaxes again in PBEsol, where its volume is 6.1% smaller. The moments within its atoms' spheres are 39% below the ground state's.", "The resistivity that is given without an axis is the inverse of the conductivity's mean over directions, any mean free path is a mean too, and each plasma energy a root mean square. The mean free path is so short that a real crystal's resistivity would begin to saturate.", "The two spins conduct alike along every direction, so the current isn't polarised.", "Any mean free path isn't scaled to the converged plasma energies, and its convergence wasn't checked. With an eighth of the points on the mesh for the Fermi surface, the resistivity differs by up to 6%. For a spin that carries much of the current, the density of states on the mesh for the Fermi surface is 6% below the converged one, so λ is probably about as much too low. The phonons' own mesh wasn't refined. At q = (0.5, 0, 0) and q = (0.5, 0, 0.5) in the reciprocal axes of the cell that is given, where a distortion would double the primitive cell, the phonons are merely interpolated, so an instability there could be missed."]}, "run_times": {"this_property": ["PBEsol single point, 2 runs (13 atoms, spin-polarised): 14 s (75 k-points) and 52 s (700 k-points) on 4 vCPUs (AMD EPYC).", "PBEsol relaxation (13 atoms, 320 k-points, spin-polarised, 7 steps): 25 s on 16 vCPUs (AMD EPYC).", "PBEsol DFPT electron–phonon coupling with its ground state and Boltzmann resistivity (13 atoms, 144 k-points, 18-point q-mesh, 3,888-point fine k- and q-mesh, spin-polarised): 2.0 h on 60 vCPUs (Intel Xeon).", "Together these used 118 vCPU-hours."]}}